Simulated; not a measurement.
{"formula": "K7BaY2B15O30", "space_group": "R32", "property": "point defect", "of": {"defect": "O vacancy", "site": ["O", "18f", 0.005, 0.8167, 0.0756]}, "method": {"name": "r²SCAN supercell at one k-point, searched from several starting structures in PBEsol, corrected for its size, and set against HSE06's band edges", "program": "VASP 6.6.1, with our DFT code for the band edges and the permittivity, and pydefect 0.10.1 for the correction", "known_error": "Seven anion vacancies' levels were 0.6 eV from measured ones on average; formation energies were 0.5 eV off for Schottky and Frenkel pairs, nearly all in halides, and a like calculation of neutral oxygen vacancies was 0.8 eV off."}, "notes": ["The remaining notes are on the crystal's structure and ground state.", "The gap in r²SCAN is typically 20 to 30% too narrow, by our tests."], "caution": "Some of these results are doubtful; see the notes after them.", "values": {"host_band_gap_eV": 6.18, "stable_charges": [2, 0], "further_charges_may_be_stable": true, "transition_levels": [{"charges": "+2/0", "above_valence_band_eV": 2.98, "below_conduction_band_eV": 3.2}], "formation_energy_with_fermi_level_at_valence_band_top_eV": {"+2": -4.63, "+1": -1.32, "0": 1.34}, "formation_energy_with_fermi_level_in_mid_gap_eV": 1.34, "growth_for_these_energies": {"favours_the_defect": "most", "chemical_potentials_from_elements_at_0_K_eV": {"O": -4.43}, "in_equilibrium_with": ["solid K₂B₄O₇ from the Materials Project", "solid YBO₃ from the Materials Project", "solid KBaY(BO₃)₂ from the Materials Project", "solid BaB₆ from the Materials Project", "solid KBO₂ from the Materials Project"]}, "opposite_growth": {"chemical_potentials_from_elements_at_0_K_eV": {"O": -1.1}, "in_equilibrium_with": ["O₂ gas at 1000 K and 1 bar"], "adds_to_formation_energy_eV": 3.33}, "capture_of_a_carrier": {"charge_before": 1, "captures": "hole", "zero_phonon_line_eV": 3.31, "relaxation_energy_eV": 2.93, "mean_phonon_energy_meV": 72, "huang_rhys_factor": null, "classical_barrier_to_nonradiative_capture_eV": 0.01, "emission_peak_if_radiative_eV": null, "emission_width_at_300_K_eV": null}}, "structure": {"cell": {"a": 13.005, "c": 15.849}, "sites": [["K", "3a", 0, 0, 0], ["K", "9d", 0.4888, 0, 0], ["K", "9e", 0.4656, 0, 0.5], ["Ba", "3b", 0, 0, 0.5], ["Y", "6c", 0, 0, 0.2685], ["B", "9d", 0.7484, 0, 0], ["B", "18f", 0.0795, 0.544, 0.2874], ["B", "18f", 0.1006, 0.8711, 0.1297], ["O", "18f", 0.005, 0.8167, 0.0756], ["O", "18f", 0.0082, 0.4746, 0.2203], ["O", "18f", 0.0364, 0.5974, 0.3406], ["O", "18f", 0.0367, 0.1455, 0.6314], ["O", "18f", 0.0639, 0.1671, 0.1955]], "relaxed_in": "r²SCAN", "starting_structure": "a measured one from the Crystallography Open Database"}, "ground_state": {"method": "r²SCAN", "program": "our DFT code", "energy_above_hull_meV_per_atom": 4, "magnetic_order": "none"}, "notes_on_the_results": {"notes": ["Charges from +2 to 0 were calculated, in a supercell of 110 atoms whose images lie 13.0 Å apart. There, at one mean-value k-point, away from Γ, VASP relaxed nine defect structures with PBEsol, and then, with r²SCAN, the best at each charge that the defect held. A relaxation stops, often at its first step in the second functional, once it is predicted to gain under 4 meV more in the first or 8 meV in the second, and that gain is counted. One that runs out of steps may have up to 50 meV left. The size correction (after Kumagai and Oba) uses a static permittivity of 6.3 to 7.7 by axis. Of the five sites that O has, only three were calculated.", "Aligned by the mean electrostatic potential, HSE06's valence-band top lies 0.85 eV below r²SCAN's, and its conduction-band bottom 0.33 eV above r²SCAN's, whose gap is 5.00 eV with the supercell's settings. Unless it is said below, a deep level stays put while those edges move, so its depth changes by that edge's shift.", "The level (+2/0) takes more than one electron at once (negative U), and there the charge +1 lies 0.33 eV higher.", "At a charge of +2, one O atom nearby moves 1.0 Å, and then has 2 B at 1.29 to 1.47 Å, while 3 other O atoms move 0.5 to 0.9 Å. At a charge of 0, its 2 nearest B (at first 1.38 to 1.47 Å away) move about 0.35 Å inwards.", "These energies put the crystal 4 meV per atom above its competing phases of other formulas, which is within the functional's error, so it is taken as level with them, which narrows the chemical potentials' range or fixes them.", "At a charge of +1 the defect can capture a hole from the valence-band top, which frees 3.31 eV. The atoms then move, by 8.5 amu^½ Å in mass-weighted distance, and give 2.93 eV to phonons, so the emission peaks at 0.37 eV. Of that relaxation, 0.41 eV is the correction for the cell's size, mostly for the ions' polarisation beyond it. The motion and its forces are only those within the cell. By the forces that set off that motion, the phonons' mean energy is 72 meV, and so the Huang–Rhys factor is 41. That makes the band 1.08 eV wide at half its height in the cold, and 1.15 eV at 300 K. The two states' parabolas cross 0.01 eV up, which is the classical barrier to capture without light. Any error in HSE06's gap passes into these energies. This capture is at the level (+2/+1), 3.31 eV above the valence-band top and 2.87 eV below the conduction-band bottom. That isn't among the levels above, since the state at a charge of +1 misses being stable by 0.33 eV where it comes nearest. In that state, with one unpaired electron and 63% of the atoms' spin on two B and one O, its 2 nearest B (at first 1.38 to 1.47 Å away) move by up to 0.1 Å outwards and 0.2 Å inwards. Stiff modes rule the phonons' mean energy, and far softer ones the atoms' motion, so that Huang–Rhys factor can't be trusted. By these energies so much of what the capture frees goes to phonons that it would hardly give light, so its peak and width are only for information. The hole is taken from its band's edge, though by this method it first traps itself in this crystal, by 1.22 eV, which would lower the zero-phonon line by as much. In our tests in GaN, this method's emission peaks were 0.15 to 0.9 eV too low.", "It didn't settle on every site, so a lower one may have been missed. No run was made at a negative charge, since the search stops where PBEsol shows no level of the defect's own for more electrons, so such a state isn't ruled out.", "O₂ is taken as no richer than at 1000 K and 1 bar, and all else is at 0 K. With the Fermi level less than 2.31 eV above the valence-band top its energy is below zero, so it would form until it had pushed the Fermi level back.", "Only the nearest neighbours are listed, so longer bonds may be left out. HSE06 often makes so wide a gap too narrow, by a few tenths of an eV or, in the widest, by over 2 eV, so levels may lie further from one edge or both than is given, and one just inside the true gap may be missed. The edges' error also passes into the formation energies of charged states, and of those with a shallow or localised carrier."]}, "run_times": {"this_property": ["Our DFT code, r²SCAN single point (55 atoms, 3×3×3 k-mesh): 13 s on 16 vCPUs (Intel Xeon).", "Our DFT code, HSE06 single point (55 atoms, 2×2×2 k-mesh): 1.7 min on 16 vCPUs (AMD EPYC).", "Our DFT code, r²SCAN single point with band energies (55 atoms, 32 k-points, bands at 4 k-points): 26 s on 16 vCPUs (Intel Xeon).", "Our DFT code, r²SCAN DFPT Γ-point phonons, permittivity and Born charges with their ground state (55 atoms, 3×3×3 k-mesh, further k-points of its own for the field's response): 8.7 min on 16 vCPUs (Intel Xeon).", "pydefect, finite-size charge corrections, 8 runs: 2 to 4 s each on 4 vCPUs, summing to 21 s.", "Its runs, timed or not, include those on the perfect crystal, and any on an element, but not those behind its hull of competing phases."]}}